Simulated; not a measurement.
{"formula": "SrPu2H8", "space_group": "C2/m", "property": "effective masses", "method": {"name": "r²SCAN without spin–orbit coupling or phonons, as the bare bands' conductivity masses, averaged over each edge's carriers at 300 K", "program": "The DFT code and BoltzTraP2 26.3.1"}, "notes": ["A carrier's mass is the harmonic mean over directions.", "The distance to the next band is the least at one k-point, among the states within 0.1 eV of the edge.", "The moments are held in their order, which a real crystal may have lost at 300 K. Another order, even of nearly the same energy, can halve or double a heavy mass.", "Values are capped at 50 mₑ. A heavier mass is only rough, and the interpolation's noise can make it far too light.", "In reality an actinide's 5f bands are much changed by spin–orbit coupling and by correlation, which are left out, so the figures for any edge that is made of them are only a rough guide.", "Coordinates of k are in the reciprocal axes of the conventional cell.", "The remaining notes are on the crystal's structure and ground state.", "A partly filled 5f shell has several states in r²SCAN, and a calculation can end in one that is up to 0.1 eV per atom above the lowest, with another gap and another ranking of the magnetic orders. An order of the 5f electrons can distort a crystal far more here than it really does: in our tests it strained a cubic one by 3.5%.", "r²SCAN puts the filled 5f levels of plutonium too high and the empty ones too low, so the real gap may be much wider than r²SCAN's.", "With spin–orbit coupling a gap in r²SCAN is usually too narrow, so it needn't be nearer the real one than the gap without.", "r²SCAN can choose the wrong magnetic order, or give one to a crystal that really has none."], "caution": "Some of these results are doubtful; see the notes after them.", "values": {"electron_mass_mₑ": 25, "electron_masses_by_direction_mₑ": {"at 19° from c": 18, "along b": 20, "at 19° from the normal to the bc plane": "over 50"}, "electron_density_of_states_mass_mₑ": 27, "effective_density_of_conduction_states_at_300_K_per_cm3": 3.6e+21, "conduction_bottom_at": "near k = (1, 0.31, 0)", "distance_to_the_next_conduction_band_of_its_spin_eV": 0.11, "hole_mass_mₑ": 15, "hole_masses_by_direction_mₑ": {"at 8° from c": 7.5, "along b": 27, "at 8° from the normal to the bc plane": 40}, "hole_density_of_states_mass_mₑ": 18, "effective_density_of_valence_states_at_300_K_per_cm3": 2e+21, "valence_top_at": "near k = (0.05, 0.32, −0.5)", "distance_to_the_next_valence_band_of_its_spin_eV": 0.14}, "structure": {"cell": {"a": 12.599, "b": 3.784, "c": 5.584, "beta": 115.35}, "sites": [["Sr", "2a", 0, 0, 0], ["Pu", "4i", 0.3199, 0, 0.3374], ["H", "4i", 0.1566, 0, 0.4331], ["H", "4i", 0.1704, 0, 0.8993], ["H", "4i", 0.3215, 0, 0.7691], ["H", "4i", 0.4958, 0, 0.2957]], "relaxed_in": "r²SCAN", "starting_structure": "a guess, made by putting other elements into a known structure and scaling its cell"}, "ground_state": {"method": "r²SCAN", "program": "dft", "energy_above_hull_meV_per_atom": 8, "magnetic_order": "antiferromagnetic"}, "notes_on_the_results": {"notes": ["Electrons, whose edge lies at a point near k = (1, 0.31, 0): 18.2 mₑ at 19° from c, 19.9 along b and 61 at 19° from the normal to the bc plane, with a harmonic mean of 24.7. Their density-of-states mass, with all bands and valleys, is 27.4 mₑ. At the edge's own wavevector, the next band of its spin lies 0.14 eV higher. Among the states within 0.1 eV of the edge, that vertical distance falls to about 0.11 eV.", "HSE06 puts the valence top at zone-boundary point k = (1, 0, 0), so the holes' masses may differ from these.", "The gap of these bands, 0.88 eV, is well under HSE06's, 2.51, so their edges may be other states than the real ones, or have other shapes.", "The remaining notes are on the crystal's structure and ground state.", "The crystal's relaxation began in space group Immm with 11 atoms in the primitive cell, and didn't keep that symmetry.", "The ground state's moments on plutonium are the spins alone, without the orbital moments that spin–orbit coupling brings. The real moments on plutonium, and their order, may be quite different, or they may vanish.", "Against the structure on which the magnetic orders were first compared, the lowest one's relaxation strains the crystal by up to 4.5% and shifts atoms by up to 0.28 Å."], "on_the_method": {"known_error": "We have no test on magnets or on bands as narrow as its electrons' and holes', whose masses depend strongly on the functional, and whose real carriers often hop as small polarons."}}, "run_times": {"this_property": ["r²SCAN single point with band energies, 5 runs (11 atoms, 320 k-points, spin-polarised): from 20 s (bands at 2 k-points) to 72 s (bands at 306 k-points) on 16 vCPUs, summing to 4.5 min.", "BoltzTraP2, band interpolation and Boltzmann transport (11 atoms, 8 bands, 387 irreducible k-points): 7 s on 4 vCPUs (AMD EPYC).", "Together these used 73 vCPU-minutes."]}}